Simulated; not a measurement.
{"formula": "CaNi4P3", "space_group": "P4/mmm", "property": "relaxed structure and formation energy", "method": {"name": "r²SCAN", "program": "dft", "known_error": "On compounds other than oxides and halides in our tests, it missed measured formation enthalpies by 0.06 eV per atom and volumes by 1.6% on average. Its competing phases and elements may have used any of our builds. Put on one zero, their energies agreed within 0.13 meV per atom in nine of ten, but about one magnetic run in fifty ended in another state."}, "notes": ["A learned potential took the relaxation's first steps, and DFT finished it. No distortion of lower symmetry was looked for, except any that an order of spins or orbitals brings, so the crystal may be unstable against one.", "The hull is built from a list of measured and predicted phases of these elements, in the same method. Most of those were relaxed by a learned potential and then loosely by DFT, which in a few left the potential's cell as it was.", "In our tests the cohesive energies of 22 transition metals missed by 0.4 eV per atom on average, and a compound carries its elements' errors in proportion.", "The states at the Fermi level are averaged over about 0.1 eV.", "A label such as P1 counts that element's sites, in the structure's order.", "The formation energy is relative to fcc Ca, ferromagnetic fcc Ni and black P (measured enthalpies usually start from red P or else from white P, which lies higher).", "Our list of phases has no other structure of this formula, so none was compared."], "values": {"formation_energy_eV_per_atom": -0.758, "energy_above_hull_meV_per_atom": 26, "cohesive_energy_eV_per_atom": 4.61, "band_gap_eV": 0.0, "states_at_fermi_level_per_eV_per_atom": 0.59, "unenhanced_sommerfeld_coefficient_mJ_per_K2_per_mol_of_atoms": 1.38, "density_g_per_cm3": 5.8, "volume_Å3_per_atom": 13.16, "magnetic_order": "none", "dimensions_of_bonding": 3, "is_polar": false, "nearest_neighbours_Å": {"Ni–P": 2.24, "Ca–P": 2.94}, "neighbours": {"Ca": "8 P at 2.94 Å [2 more P at 3.60 Å]", "Ni": "4 P (2 at 2.24 and 2 at 2.29 Å) and 5 Ni (1 at 2.53 and 4 at 2.70 Å) [NiP₄ tetrahedron, angles 107 to 117°]", "P1": "8 Ni at 2.29 Å", "P2": "4 Ni at 2.24 Å, 1 P at 2.33 Å and 4 Ca at 2.94 Å"}, "shortest_distances_of_other_pairs_Å": {"Ca–Ni": 3.02, "Ca–Ca": 3.82}, "lowest_mixture_of_other_formulas": [{"formula": "CaNi5P3", "space_group": "Cmcm", "share_of_atoms": 0.675, "formation_energy_eV_per_atom": -0.77, "structure_is_by_analogy": true}, {"formula": "CaNi2P2", "space_group": "I4/mmm", "share_of_atoms": 0.25, "formation_energy_eV_per_atom": -0.927, "structure_is_from": "the Materials Project"}, {"formula": "NiP2", "space_group": "Pnnm", "share_of_atoms": 0.075, "formation_energy_eV_per_atom": -0.436, "structure_is_by_analogy": true}], "energy_above_that_mixture_meV_per_atom": 26}, "structure": {"cell": {"a": 3.822, "c": 7.208}, "sites": [["Ca", "1a", 0, 0, 0], ["Ni", "4i", 0, 0.5, 0.3244], ["P", "1b", 0, 0, 0.5], ["P", "2h", 0.5, 0.5, 0.1614]], "relaxed_in": "r²SCAN", "before_relaxation": {"source": "a calculated one from the Alexandria database", "space_group": "P4/mmm", "cell": {"a": 3.847, "c": 7.274}, "sites": [["Ca", "1a", 0, 0, 0], ["Ni", "4i", 0, 0.5, 0.324], ["P", "1b", 0, 0, 0.5], ["P", "2h", 0.5, 0.5, 0.1599]]}}, "notes_on_the_results": {"notes": ["Through its 8 P, Ca shares faces with 4 Ca, edges with 4 Ca and 8 Ni, and corners with 16 Ni. Through its 4 P, Ni shares edges with 2 Ca and 5 Ni, and corners with 4 Ca and 10 Ni (Ni–P–Ni 108 to 180°).", "The relaxed crystal is itself among the listed phases, one from Alexandria.", "No lower state came from starting with parallel or opposed spins."]}, "run_times": {"relaxation_and_ground_state": ["The learned potential PET-OMat, first guess at the structure, which DFT may not use (8 atoms): 7 s on 4 vCPUs (AMD EPYC).", "r²SCAN single point, 11 runs: from 5 s (8 atoms, 294 k-points, light settings) to 12 s (16 atoms, 196 k-points, spin-polarised, light settings) on 4 vCPUs, summing to 1.7 min.", "r²SCAN single point (16 atoms, 147 k-points, spin-polarised, light settings): 8 s on 16 vCPUs (AMD EPYC).", "r²SCAN relaxation, 2 runs (8 atoms): 10 s (384 k-points, 5 steps) and 13 s (810 k-points, 4 steps) on 4 vCPUs (Intel Xeon 6975P-C).", "r²SCAN single point with band energies (8 atoms, 400 k-points, bands at 205 k-points): 18 s on 4 vCPUs (Intel Xeon Platinum 8124M).", "Together these used 12 vCPU-minutes."]}}